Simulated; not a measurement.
{"formula": "ScCu8Zn4", "space_group": "I4/mmm", "property": "plasma frequency and Fermi velocity", "method": {"name": "r²SCAN", "program": "The DFT code and BoltzTraP2 26.3.1", "known_error": "In our tests on 28 metals, its plasma frequencies missed the measured ones by 13% in the median and were mostly too high, most of all in the magnets Fe and FeSn, at 1.7 and 2.6 times the measured."}, "notes": ["BoltzTraP2 interpolated the bands from 351 irreducible k-points. The sums over the Fermi surface are at 300 K, without spin–orbit coupling. The plasma frequency is Drude's, unscreened. All electrons are taken to have one mean free path λ, which isn't calculated. Correlations that make electrons heavier are left out."], "structure": {"cell": {"a": 8.429, "c": 4.802}, "sites": [["Sc", "2a", 0, 0, 0], ["Cu", "8i", 0.3551, 0, 0], ["Cu", "8j", 0.2849, 0.5, 0], ["Zn", "8f", 0.25, 0.25, 0.25]], "relaxed_in": "r²SCAN", "starting_structure": "a calculated one from the Alexandria database"}, "values": {"plasma_frequency_eV": 5.73, "rms_fermi_velocity_1e5_m_per_s": 6.68, "resistivity_times_mean_free_path_1e-16_ohm_m2": 10.6, "lowest_plasma_frequency_eV": 5.25, "highest_plasma_frequency_eV": 5.95, "resistivity_times_mean_free_path_along_best_axis_1e-16_ohm_m2": 9.84, "resistivity_times_mean_free_path_along_worst_axis_1e-16_ohm_m2": 12.7}, "ground_state": {"method": "r²SCAN", "program": "dft", "energy_above_hull_meV_per_atom": 55, "magnetic_order": "none"}, "notes_on_the_results": {"notes": ["The plasma frequency is 5.95 eV in the ab plane and 5.25 along c, with a root mean square of 5.73. On their own k-mesh, these sums have 0.37 states per eV and atom at the Fermi level.", "The resistivity times λ is 9.84 × 10⁻¹⁶ Ω m² in the ab plane and 12.7 along c, with a harmonic mean of 10.6."]}, "run_times": {"this_property": ["r²SCAN single point with band energies (13 atoms, 256 k-points, bands at 60 k-points): 34 s on 4 vCPUs (Intel Xeon).", "r²SCAN single point with band energies, 4 runs (13 atoms, 256 k-points): from 16 s (bands at 351 k-points) to 37 s (bands at 320 k-points) on 16 vCPUs, summing to 1.7 min.", "BoltzTraP2, band interpolation and Boltzmann transport, 3 runs (13 atoms, 8 bands): from 7 s (120 irreducible k-points) to 10 s (351 irreducible k-points) on 4 vCPUs (AMD EPYC), summing to 25 s.", "Together these used 31 vCPU-minutes."]}}